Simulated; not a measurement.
{"material": "amorphous SiO₂/largely crystalline HfO₂ with an oxide layer of 75% Nb and 25% Sr", "family": "dipole layers between amorphous silica and largely crystalline hafnia", "design": {"dopant": "Sr", "codopant": "Nb", "share": 75}, "added_cations_1e14_per_cm2": {"Nb": 5.44, "Sr": 1.81}, "method": "Learned potentials made this structure. NEP89 quenched the two films, and PET-MAD relaxed them, and then, with every mass set to 25 u, melted the middle of the stack at 5000 K, held it at 3200 K for 4.5 ps, cooled it to 1400 K in 9 ps and then to 100 K, and relaxed it. r²SCAN at 500 eV (PAW, Γ point, dipole correction) then relaxed it for up to 12 steps, towards 0.12 eV/Å. Atoms tagged 0 stayed where the potentials put them, and those tagged 2 moved as one body. The undoped stacks' and crystalline oxides' values were calculated beforehand in the DFT code, with the same PAW files. A threshold shift is the vacuum step of a blank, which is the same stack with a layer of HfO₂, less this stack's.", "check_against_measurements": "This method missed its check: for six elements, differences between mean shifts were 0.32 V off, where 0.25 was allowed and predicting no change gives 0.44. That supports a large change's direction, and not its size. The other quantities are unchecked. No measured shift was compared for Nb. Measured with Sr alone, in other stacks: the most negative of five caps of unknown dose (Kirsch et al., Applied Physics Letters, 2008), whose shifts were 0.25 to 0.6 V in size (Sivasubramani et al., VLSI Symposium 2007).", "limits": "There is no silicon channel, gate metal or fixed charge, and the layer was put at the interface by hand. The potentials have no explicit long-range electrostatics. PET-MAD's energies favour large dipoles more than r²SCAN's do, so it probably exaggerates differences between layers. The slab's free faces can set its gap. The melt's height is fixed by an assumed volume for each oxide, which the added thickness mostly repeats.", "note": "This is one small glass. Its step scatters from glass to glass by 0.6 to 1.2 V, depending on the layer, so only the mean of many is a prediction. A state's shares are as the DFT code divides it among the atoms, and another division would give other shares.", "zero_of_the_shifts": "The blank only adds HfO₂ to HfO₂, which should shift nothing, yet its vacuum step lies 0.26 ± 0.05 V from that of the stack with no layer, for an unknown cause. So the zero of these shifts is unsure by about that much, and those from the blank were mostly more negative than the measured ones.", "threshold_shift_of_all_cells_V": {"mean": -0.516, "standard_error": 0.071, "cells": 128, "mean_from_the_stack_with_no_layer": -0.252}, "r2SCAN": {"vacuum_step_hafnia_less_silica_eV": -1.63, "slab_gap_eV": 3.322, "highest_filled_state_shares": {"Si": 0.0, "O": 0.95, "Hf": 0.05, "Nb": 0.0, "Sr": 0.0}, "lowest_empty_state_shares": {"Si": 0.01, "O": 0.32, "Hf": 0.01, "Nb": 0.65, "Sr": 0.0}, "threshold_shift_V": -0.064, "largest_force_left_eV_per_angstrom": 0.064, "dopants": {"Nb": {"effective_coordination_number": 4.27, "oxygen_bond_angstrom": 1.898, "share_of_its_oxygens_on_Si": 0.48, "share_of_its_oxygens_on_Hf": 0.26}, "Sr": {"effective_coordination_number": 5.22, "oxygen_bond_angstrom": 2.559, "share_of_its_oxygens_on_Si": 0.33, "share_of_its_oxygens_on_Hf": 0.42}}, "Si_O_Si_bridges": 41, "oxygens_on_one_Si": 14, "O_O_bonds": 0}, "structure_from_the_learned_potentials": {"cell_angstrom": [10.5, 10.5, 30.0], "elements": "Si O O O O O Si O O O O O Si Si O Si O O O Si O O O Si O Si Si Si O O Si Si O Si Si Si O O O Si Si O Si O O Si O O O O O Si O Si O O O O Si O Si O Si O O O O O O O O O O O O O O O Hf Hf O O O O O Hf Hf Hf Hf O O O O O O O Hf O Hf Hf O Hf O Hf Hf O O O O O Hf O O O O O O Hf O O O Hf O O Hf Hf O Hf O O Hf O Hf Hf O Hf O O O O O O Hf Hf Nb O Nb O O Nb O O O Nb O O O O O O Nb Sr Nb Sr O O O O O", "tags": "1101111100111111100001001000011101100010000010000010101010100010111001111112221212212121112122112122222122211121121221121211111222122122111222111111111111111111111111111", "positions_angstrom": [[9.656, 1.678, 12.01], [1.019, 4.832, 12.72], [5.498, 1.942, 8.001], [0.858, 7.278, 18.552], [0.569, 1.531, 12.858], [3.584, 7.756, 10.14], [2.462, 6.724, 9.597], [2.206, 9.475, 16.897], [8.62, 5.064, 6.902], [3.021, 6.167, 8.208], [3.405, 1.913, 12.679], [7.434, 5.095, 12.083], [5.13, 7.902, 10.635], [7.052, 0.164, 12.967], [5.857, 3.06, 12.18], [7.31, 3.65, 12.754], [5.944, 6.52, 10.699], [2.45, 4.68, 5.999], [6.457, 4.384, 8.23], [3.416, 8.642, 6.463], [3.221, 0.674, 7.641], [8.19, 5.808, 9.494], [1.993, 8.897, 7.258], [6.089, 3.212, 7.179], [9.289, 6.12, 13.827], [8.752, 9.887, 7.524], [2.376, 6.126, 6.693], [6.188, 8.374, 8.014], [5.011, 3.895, 6.176], [4.164, 1.769, 10.187], [2.131, 5.868, 12.175], [4.778, 1.865, 11.747], [9.232, 0.253, 6.224], [7.532, 6.201, 10.924], [0.134, 5.284, 13.984], [0.744, 7.982, 7.785], [3.233, 3.182, 7.994], [9.786, 8.64, 7.696], [1.081, 7.533, 9.312], [7.53, 5.58, 8.018], [8.826, 3.444, 6.803], [0.48, 1.343, 7.842], [0.002, 1.269, 6.282], [3.533, 9.895, 5.432], [2.334, 5.48, 10.614], [3.462, 3.5, 6.395], [7.404, 2.807, 6.331], [4.726, 8.61, 7.396], [8.807, 0.345, 8.843], [3.287, 2.171, 5.488], [1.52, 7.397, 12.212], [3.953, 1.818, 8.543], [2.322, 10.092, 12.378], [2.821, 0.724, 6.035], [2.201, 0.652, 14.767], [9.991, 2.781, 5.875], [5.758, 0.595, 12.067], [9.069, 2.975, 8.345], [2.885, 0.343, 16.26], [6.768, 6.92, 7.595], [9.789, 1.638, 8.902], [0.836, 6.633, 6.855], [2.105, 0.995, 13.17], [7.237, 9.408, 7.35], [4.839, 8.53, 12.085], [10.174, 1.764, 10.463], [8.734, 2.98, 12.302], [3.229, 7.18, 5.782], [1.272, 0.677, 5.521], [8.412, 7.415, 11.547], [8.523, 0.532, 12.328], [6.012, 8.761, 9.579], [8.808, 5.384, 20.851], [0.815, 8.872, 20.548], [8.796, 1.906, 20.885], [9.922, 5.421, 24.519], [1.864, 5.427, 24.558], [7.432, 3.678, 22.75], [2.278, 1.937, 19.09], [0.716, 0.171, 24.138], [10.09, 4.919, 16.969], [9.959, 3.67, 22.561], [1.866, 8.92, 24.558], [3.456, 7.232, 18.983], [4.666, 5.433, 24.5], [10.192, 0.199, 20.43], [3.297, 8.925, 23.023], [10.25, 3.643, 20.424], [2.382, 5.319, 19.177], [3.524, 8.96, 20.898], [4.668, 1.932, 24.501], [1.134, 3.662, 18.911], [9.958, 7.172, 22.562], [4.707, 7.177, 22.541], [0.822, 5.529, 20.535], [6.069, 5.664, 20.357], [8.55, 5.428, 23.046], [7.618, 9.469, 16.791], [8.549, 1.928, 23.045], [0.717, 7.173, 24.14], [7.435, 7.18, 22.75], [5.957, 0.181, 24.133], [4.666, 8.93, 24.497], [2.248, 9.03, 19.04], [0.718, 3.672, 24.14], [2.178, 0.173, 22.74], [4.706, 3.676, 22.545], [0.96, 0.211, 18.83], [9.278, 2.053, 16.259], [3.591, 5.414, 20.901], [5.959, 3.679, 24.133], [8.793, 0.192, 18.914], [6.087, 1.858, 20.675], [7.106, 5.43, 24.563], [3.578, 1.943, 20.845], [2.181, 3.676, 22.743], [9.922, 8.929, 24.517], [7.521, 9.053, 19.135], [9.685, 8.981, 13.995], [1.868, 1.922, 24.558], [8.841, 3.568, 18.933], [5.959, 7.18, 24.13], [6.054, 8.853, 20.487], [2.368, 5.672, 17.14], [4.786, 7.231, 20.465], [7.629, 5.24, 19.148], [0.834, 1.906, 20.678], [3.298, 1.925, 23.026], [7.109, 1.932, 24.568], [7.431, 0.182, 22.751], [4.948, 3.664, 20.431], [7.106, 8.932, 24.564], [3.297, 5.428, 23.025], [4.89, 0.171, 20.422], [2.178, 7.175, 22.738], [8.549, 8.931, 23.044], [8.619, 7.179, 18.926], [7.644, 5.303, 16.955], [3.628, 3.7, 18.944], [4.705, 0.178, 22.544], [9.926, 1.922, 24.514], [9.957, 0.169, 22.559], [10.132, 7.202, 20.396], [7.486, 1.92, 19.211], [7.706, 7.223, 16.661], [7.079, 7.25, 14.952], [8.747, 3.67, 15.858], [6.912, 2.008, 17.04], [6.235, 0.185, 18.721], [0.602, 6.368, 16.798], [1.125, 6.197, 14.936], [6.876, 0.733, 14.52], [10.175, 3.881, 14.658], [3.074, 8.4, 12.799], [4.54, 0.19, 16.168], [3.347, 8.436, 14.541], [7.414, 3.691, 14.407], [6.364, 7.548, 17.97], [3.527, 0.138, 18.997], [6.364, 3.647, 18.98], [6.403, 0.42, 16.349], [3.938, 6.324, 15.386], [8.468, 7.854, 13.434], [10.236, 10.234, 16.36], [9.586, 7.648, 16.444], [2.477, 1.655, 17.094], [8.77, 8.934, 20.851], [3.476, 6.118, 13.027], [7.033, 9.085, 13.149]]}, "structure_after_r2SCAN": {"cell_angstrom": [10.5, 10.5, 30.0], "elements": "Si O O O O O Si O O O O O Si Si O Si O O O Si O O O Si O Si Si Si O O Si Si O Si Si Si O O O Si Si O Si O O Si O O O O O Si O Si O O O O Si O Si O Si O O O O O O O O O O O O O O O Hf Hf O O O O O Hf Hf Hf Hf O O O O O O O Hf O Hf Hf O Hf O Hf Hf O O O O O Hf O O O O O O Hf O O O Hf O O Hf Hf O Hf O O Hf O Hf Hf O Hf O O O O O O Hf Hf Nb O Nb O O Nb O O O Nb O O O O O O Nb Sr Nb Sr O O O O O", "tags": "1101111100111111100001001000011101100010000010000010101010100010111001111112221212212121112122112122222122211121121221121211111222122122111222111111111111111111111111111", "positions_angstrom": [[9.613, 1.632, 11.982], [0.922, 4.65, 12.626], [5.498, 1.942, 8.001], [0.677, 7.21, 18.456], [0.523, 1.418, 12.809], [3.526, 7.675, 10.211], [2.412, 6.676, 9.589], [2.022, 9.451, 16.803], [8.62, 5.064, 6.902], [3.021, 6.167, 8.208], [3.359, 1.795, 12.656], [7.353, 5.018, 12.037], [5.101, 7.823, 10.638], [7.002, 0.093, 12.916], [5.813, 2.96, 12.201], [7.265, 3.585, 12.735], [5.902, 6.433, 10.611], [2.45, 4.68, 5.999], [6.457, 4.384, 8.23], [3.416, 8.642, 6.463], [3.221, 0.674, 7.641], [8.204, 5.764, 9.485], [1.993, 8.897, 7.258], [6.089, 3.212, 7.179], [9.242, 6.018, 13.708], [8.752, 9.887, 7.524], [2.376, 6.126, 6.693], [6.188, 8.374, 8.014], [5.011, 3.895, 6.176], [4.138, 1.736, 10.178], [2.014, 5.713, 12.084], [4.738, 1.777, 11.732], [9.232, 0.253, 6.224], [7.483, 6.128, 10.888], [0.035, 5.112, 13.889], [0.744, 7.982, 7.785], [3.233, 3.182, 7.994], [9.786, 8.64, 7.696], [1.062, 7.527, 9.309], [7.53, 5.58, 8.018], [8.826, 3.444, 6.803], [0.48, 1.343, 7.842], [0.002, 1.269, 6.282], [3.533, 9.895, 5.432], [2.215, 5.376, 10.514], [3.462, 3.5, 6.395], [7.404, 2.807, 6.331], [4.726, 8.61, 7.396], [8.807, 0.345, 8.843], [3.287, 2.171, 5.488], [1.43, 7.248, 12.166], [3.953, 1.818, 8.543], [2.3, 9.95, 12.33], [2.821, 0.724, 6.035], [2.08, 0.538, 14.685], [9.991, 2.781, 5.875], [5.707, 0.493, 12.005], [9.069, 2.975, 8.345], [2.723, 0.312, 16.191], [6.768, 6.92, 7.595], [9.789, 1.638, 8.902], [0.836, 6.633, 6.855], [2.051, 0.86, 13.09], [7.237, 9.408, 7.35], [4.824, 8.373, 12.124], [10.163, 1.762, 10.457], [8.702, 2.94, 12.289], [3.229, 7.18, 5.782], [1.272, 0.677, 5.521], [8.336, 7.365, 11.491], [8.462, 0.5, 12.282], [5.964, 8.719, 9.59], [8.518, 5.411, 20.684], [0.545, 8.887, 20.404], [8.518, 1.96, 20.725], [9.63, 5.448, 24.365], [1.573, 5.454, 24.404], [7.141, 3.706, 22.596], [2.01, 1.96, 18.957], [0.425, 0.199, 23.985], [9.95, 4.958, 16.84], [9.668, 3.698, 22.408], [1.574, 8.948, 24.404], [3.234, 7.264, 18.85], [4.375, 5.46, 24.346], [9.927, 0.216, 20.276], [3.006, 8.953, 22.87], [9.963, 3.67, 20.266], [2.101, 5.354, 19.072], [3.251, 8.988, 20.751], [4.376, 1.96, 24.348], [0.871, 3.69, 18.785], [9.667, 7.2, 22.408], [4.416, 7.205, 22.388], [0.547, 5.531, 20.45], [5.79, 5.671, 20.248], [8.258, 5.456, 22.892], [7.394, 9.394, 16.711], [8.258, 1.956, 22.892], [0.426, 7.201, 23.987], [7.143, 7.208, 22.597], [5.666, 0.208, 23.98], [4.375, 8.958, 24.344], [2.016, 9.027, 18.93], [0.427, 3.7, 23.987], [1.887, 0.2, 22.586], [4.415, 3.703, 22.392], [0.712, 0.216, 18.689], [9.173, 2.013, 16.307], [3.314, 5.445, 20.758], [5.668, 3.707, 23.979], [8.527, 0.215, 18.784], [5.814, 1.882, 20.501], [6.815, 5.458, 24.409], [3.299, 1.958, 20.697], [1.89, 3.703, 22.59], [9.63, 8.956, 24.364], [7.28, 9.054, 19.005], [9.688, 8.926, 13.882], [1.577, 1.95, 24.404], [8.58, 3.615, 18.734], [5.668, 7.208, 23.977], [5.784, 8.881, 20.325], [2.207, 5.674, 17.044], [4.541, 7.252, 20.325], [7.329, 5.303, 18.994], [0.551, 1.926, 20.525], [3.007, 1.953, 22.872], [6.818, 1.959, 24.414], [7.139, 0.21, 22.598], [4.68, 3.692, 20.28], [6.815, 8.959, 24.41], [3.006, 5.455, 22.872], [4.633, 0.2, 20.271], [1.887, 7.203, 22.585], [8.257, 8.959, 22.891], [8.452, 7.226, 18.756], [7.485, 5.289, 16.834], [3.362, 3.718, 18.81], [4.414, 0.206, 22.391], [9.635, 1.95, 24.361], [9.666, 0.196, 22.405], [9.889, 7.21, 20.254], [7.233, 1.96, 19.054], [7.578, 7.217, 16.558], [7.05, 7.169, 14.826], [8.631, 3.618, 15.874], [6.733, 2.034, 16.885], [5.996, 0.2, 18.542], [0.475, 6.386, 16.624], [1.06, 6.016, 14.813], [6.783, 0.665, 14.464], [10.054, 3.758, 14.634], [3.012, 8.225, 12.75], [4.373, 0.178, 16.07], [3.217, 8.173, 14.5], [7.339, 3.634, 14.38], [6.201, 7.398, 17.907], [3.283, 0.157, 18.853], [6.101, 3.688, 18.832], [6.226, 0.406, 16.278], [3.779, 5.967, 15.236], [8.46, 7.786, 13.368], [10.104, 10.23, 16.185], [9.463, 7.646, 16.304], [2.271, 1.649, 16.96], [8.497, 8.951, 20.706], [3.394, 5.931, 12.886], [7.024, 9.023, 13.112]]}, "run_times": ["melt and quench of 2 cells with the learned potential PET-MAD, 64 runs (169 atoms): 2,205 to 4,944 s each on 4 vCPUs (AMD EPYC, Intel Xeon).", "r²SCAN relaxation, 128 runs (169 atoms): 111 to 1,099 s each on 16 vCPUs (AMD EPYC, Intel Xeon).", "HSE06 single point, 4 runs (169 atoms): 455 to 618 s each on 16 vCPUs (AMD EPYC)."]}